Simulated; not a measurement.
{"formula": "Cu6OF11", "space_group": "P1", "property": "relaxed structure and formation energy", "method": {"name": "r²SCAN", "program": "dft", "known_error": "On oxides and halides in our tests, it missed measured formation enthalpies by 0.07 eV per atom and volumes by 1% on average. Its competing phases and elements may have used any of our builds. Put on one zero, their energies agreed within 0.13 meV per atom in nine of ten, but about one magnetic run in fifty ended in another state."}, "notes": ["The hull is built from a list of measured and predicted phases of these elements, in the same method. Most of those were relaxed by a learned potential and then loosely by DFT, which in a few left the potential's cell as it was.", "In our tests the cohesive energies of 22 transition metals missed by 0.4 eV per atom on average, and a compound carries its elements' errors in proportion.", "A label such as Cu1 counts that element's sites, in the structure's order.", "The formation energy is relative to fcc Cu, O₂ molecules and F₂ molecules.", "r²SCAN can choose the wrong magnetic order, or give one to a crystal that really has none."], "caution": "Some of these results are doubtful; see the notes after them.", "structure": {"cell": {"a": 4.556, "b": 4.553, "c": 9.775, "alpha": 89.25, "beta": 83.42, "gamma": 88.6}, "sites": [["Cu", "1a", 0, 0, 0], ["Cu", "1a", -0.0008, 0.9961, 0.3429], ["Cu", "1a", 0.4613, 0.5301, 0.4944], ["Cu", "1a", 0.4943, 0.495, 0.8278], ["Cu", "1a", 0.5017, 0.4969, 0.1662], ["Cu", "1a", 0.9957, 0.9961, 0.6551], ["O", "1a", 0.1879, 0.8314, 0.498], ["F", "1a", 0.2067, 0.8048, 0.8449], ["F", "1a", 0.2086, 0.8015, 0.1845], ["F", "1a", 0.2635, 0.3248, 0.6472], ["F", "1a", 0.2794, 0.3012, 0.3145], ["F", "1a", 0.2887, 0.2987, 0.9854], ["F", "1a", 0.699, 0.6984, 0.6758], ["F", "1a", 0.6982, 0.7156, 0.344], ["F", "1a", 0.714, 0.6984, 0.0159], ["F", "1a", 0.7583, 0.223, 0.4778], ["F", "1a", 0.7849, 0.1893, 0.8152], ["F", "1a", 0.7992, 0.193, 0.1612]], "relaxed_in": "r²SCAN", "before_relaxation": {"source": "a calculated one from the Materials Project", "space_group": "P1", "cell": {"a": 4.552, "b": 4.552, "c": 9.698, "alpha": 89.76, "beta": 83.99, "gamma": 88.77}, "sites": [["Cu", "1a", 0, 0, 0], ["Cu", "1a", 0.0017, 0.9942, 0.3416], ["Cu", "1a", 0.4572, 0.5226, 0.4961], ["Cu", "1a", 0.4941, 0.4931, 0.8293], ["Cu", "1a", 0.5057, 0.5013, 0.1668], ["Cu", "1a", 0.9945, 0.9915, 0.659], ["O", "1a", 0.2155, 0.8522, 0.4997], ["F", "1a", 0.2117, 0.8096, 0.8418], ["F", "1a", 0.2166, 0.813, 0.1794], ["F", "1a", 0.2599, 0.3242, 0.6568], ["F", "1a", 0.2767, 0.3173, 0.3192], ["F", "1a", 0.2854, 0.3058, 0.9902], ["F", "1a", 0.7046, 0.687, 0.6723], ["F", "1a", 0.713, 0.7008, 0.3377], ["F", "1a", 0.7175, 0.6916, 0.0104], ["F", "1a", 0.7579, 0.2102, 0.4843], ["F", "1a", 0.7782, 0.1806, 0.8209], ["F", "1a", 0.7952, 0.1888, 0.1627]]}}, "values": {"formation_energy_eV_per_atom": -1.685, "energy_above_hull_meV_per_atom": 39, "cohesive_energy_eV_per_atom": 3.68, "band_gap_eV": 0.31, "density_g_per_cm3": 5.0, "volume_Å3_per_atom": 11.19, "magnetic_order": "ferrimagnetic", "kind_of_order_is_decided_in_this_method": false, "net_moment_μB_per_formula_unit": 1.0, "dimensions_of_bonding": 3, "is_polar": true, "nearest_neighbours_Å": {"Cu–O": 1.83, "Cu–F": 1.89}, "neighbours": {"Cu1, Cu4 and Cu5": "6 F (4 at 1.89 to 1.94 and 2 at 2.29 to 2.40 Å) [CuF₆ octahedron, uneven bonds, angles 74 to 106°]", "Cu2": "5 F (4 at 1.90 to 1.94 and 1 at 2.25 Å) and 1 O at 1.96 Å [CuF₅O octahedron, uneven bonds, angles 75 to 104°]", "Cu3 and Cu6": "1 O at 1.83 to 1.84 Å and 5 F (3 at 1.90 to 1.95 and 2 at 2.30 to 2.36 Å) [CuOF₅ octahedron, uneven bonds, angles 74 to 109°]", "O": "3 Cu (1 at 1.83, 1 at 1.84 and 1 at 1.96 Å)", "F1, F2, F3, F4, F5, F6, F7, F10 and F11": "3 Cu (2 at 1.89 to 1.95 and 1 at 2.25 to 2.34 Å, the nearest two 127 to 139° apart)", "F8 and F9": "3 Cu (2 at 1.90 to 1.92 and 1 at 2.36 to 2.40 Å, the nearest two 134 to 142° apart)"}, "shortest_distances_of_other_pairs_Å": {"Cu–Cu": 3.05}, "lowest_mixture_of_other_formulas": [{"formula": "CuF2", "space_group": "P2_1/c", "share_of_atoms": 0.833, "formation_energy_eV_per_atom": -1.833, "structure_is_from": "the Materials Project"}, {"formula": "Cu2OF2", "space_group": "C2/c", "share_of_atoms": 0.139, "formation_energy_eV_per_atom": -1.414, "structure_is_from": "our own calculations"}, {"formula": "O2", "space_group": "C2/m", "share_of_atoms": 0.028, "formation_energy_eV_per_atom": -0.028, "structure_is_from": "the Materials Project"}], "energy_above_that_mixture_meV_per_atom": 39}, "notes_on_the_results": {"notes": ["DFT reaches this structure both by itself and after a learned potential has taken the relaxation's first steps. No distortion of lower symmetry was looked for, except any that an order of spins or orbitals brings, so the crystal may be unstable against one.", "Through their 6 F, Cu1, Cu4 and Cu5 each share edges with 2 Cu, and corners with 8 Cu (Cu–F–Cu 122 to 139°). Through their 1 O and 5 F, Cu2, Cu3 and Cu6 each share edges with 2 Cu, and corners with 8 Cu (Cu–O/F–Cu 122 to 142°).", "The magnetic order is undecided, since the lowest states are too close to rank with confidence.", "Whether the band gap is direct is left open, since the calculated cell is nearly 3 copies of a smaller one, whose bands it folds together.", "Without a U, the gap in r²SCAN of a compound with moments on an open d shell can be several times too narrow."]}, "run_times": {"relaxation_and_ground_state": ["The learned potential PET-MAD, first guess at the structure, which DFT may not use (18 atoms): 14 s on 4 vCPUs (Intel Xeon).", "r²SCAN single point, 81 runs: from 12 s (18 atoms, 100 k-points, light settings) to 1.9 min (36 atoms, 64 k-points, spin-polarised, light settings) on 16 vCPUs, summing to 40 min.", "r²SCAN relaxation, 6 runs (spin-polarised): from 23 s (18 atoms, 50 k-points, 5 steps) to 1.9 min (18 atoms, 192 k-points, 10 steps) on 16 vCPUs (AMD EPYC), summing to 7.3 min.", "r²SCAN single point with band energies, 2 runs (18 atoms, 192 k-points, spin-polarised): 54 s (bands at 62 k-points) and 91 s (bands at 322 k-points) on 16 vCPUs (AMD EPYC).", "Together these used 13 vCPU-hours."]}}